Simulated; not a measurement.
{"property": "binding energies and charge levels of a defect pair", "host": "zinc-blende AlAs", "formula": "AlAs", "space_group": "F-43m", "defect": "Te on a site of As next to a vacancy of As", "symbol": "Te_As–v_As", "method": "The defects' values and the gaps are calculated by DFT, and not measured. The main ones are the hybrid HSE06's, with r²SCAN's beside them where those were obtained. The program is the DFT code, a plane-wave PAW code, at 420 eV, with one mean-value k-point in each supercell. In every functional the cell is held at r²SCAN's lattice, and the host's sites and the distances between them are r²SCAN's. At each charge r²SCAN relaxed many starts in the small cell (sites, bonds made or broken, spins and random moves), and the best of those in the main cell. HSE06 then relaxed the best few at the charges that might be stable, with further starts where a carrier might settle on one atom. In the main cell the lowest states' energies add r²SCAN's change from that k-point to a 2×2×2 mesh. Charged cells have Kumagai and Oba's correction (Phys. Rev. B 89, 195205), by our own code, with the static permittivity. Band edges are the perfect crystal's in the same functional, a hybrid's from a coarse mesh plus r²SCAN's change to a fine one, and they aren't shifted to the measured gap. As a check of the size, r²SCAN's lowest structures were relaxed again in the large cell. There is no spin–orbit coupling, dispersion term or vibrational energy. Each run's spin is collinear and fixed. Open shells with no net spin were tried only on dangling bonds in a covalent crystal, or where some moments had turned over by themselves. Holes on separate anions were mostly tried only with parallel spins, so their net spin is undecided.", "known_error": "Against 60 measured levels of pairs, most of them in Si and none a deep one in an oxide, this method's HSE06 missed by 0.09 eV on average and by at most 0.42, so close levels or spins may be in the wrong order, and 14 of the 60 came out metastable or at or beyond a band's edge. Against 18 measured binding energies HSE06 missed by 0.21 eV on average and by at most 0.74, nearly always binding too strongly. Other functionals' values weren't checked against measurements. Levels in wide-gap oxides and nitrides are probably less sure, since they move with the share of exact exchange. The large cell moved about 95% of r²SCAN's levels and bindings by 0.09 eV or less, though it tends to move a layered host's further. Searching 61 defects again, with three times the random moves, found a lower state in HSE06 for 5 of them, by 0.2 to 0.5 eV, and at 7 of 183 stable charges.", "definitions": "The two parts are nearest neighbours of their kinds of site, and an interstitial lies beside its partner or on an atom beside it. A binding energy is the separate parts' energy less the pair's, so it's positive where they attract. At a fixed charge the parts share it in the cheapest way that their counted states allow, which may leave a hole (h⁺) or an electron (e⁻) to the crystal. At a given Fermi level each has its own stable charge, and electrons come and go at that level. A neutral defect is the lowest of its neutral state and its charged ones with their carriers given to the crystal, at the band's edge or self-trapped. Each charge has the lowest sites, shape and spin that were found for it, so a level may join states on unlike sites. Levels are thermodynamic. Stable charges, structures and unlabelled values are HSE06's. A level at or just beyond an edge is of a localised state, and may lie inside the real gap, above all where HSE06's is too narrow. Another functional's values are for the same charges, from its own valence band, and may lie outside its own gap. They're left out where no such state was obtained in it, or its lowest isn't counted. A state isn't counted if a carrier has over 30% of its weight spread on the far half of the atoms, so shallow, hydrogen-like levels are missing, and such a donor or acceptor shows as charged across the gap. Nor is one in which the host breaks down at an extreme charge, by joining its anions with more holes than the parts bring or by further atoms leaving their sites, though most that have a milder charge's shape do count, as do most pairs with v_O at +2. Such states weren't searched in full. A state's energy is its cell's less the perfect cell's, with its electrons exchanged at the valence band's top and no reservoir for its atoms. Its nearest atoms are in Å from its middle. An atom's moment is the spin in its share of the cell, which can be a neighbour's dangling bond's. A small v is a vacancy.", "notes_with_values_in_HSE06_unless_they_name_another_method": ["Some of these results are doubtful; see the notes after them."], "band_gap_eV": {"HSE06": 2.09, "r2SCAN": 1.82}, "binding_energies": {"at_fixed_charge": [{"reaction": "Te_As(+1) + v_As(+1) → Te_As–v_As(+2)", "binding_eV": {"HSE06": -0.08, "r2SCAN": -0.12, "r2SCAN_in_the_large_cell": -0.12}}, {"reaction": "Te_As(+1) + v_As(-1) → Te_As–v_As(0)", "binding_eV": {"HSE06": 0.67, "r2SCAN": 0.68, "r2SCAN_in_the_large_cell": 0.66}}, {"reaction": "Te_As(+1) + v_As(-1) + e⁻ → Te_As–v_As(-1)", "binding_eV": {"HSE06": 0.98}}], "by_fermi_level_in_HSE06": [{"fermi_level": "the valence band's top", "reaction": "Te_As(+1) + v_As(+3) + 2 e⁻ → Te_As–v_As(+2)", "binding_eV": {"HSE06": -0.74}}, {"fermi_level": "mid-gap", "reaction": "Te_As(+1) + v_As(+1) + 2 e⁻ → Te_As–v_As(0)", "binding_eV": {"HSE06": 0.17}}, {"fermi_level": "the conduction band's bottom", "reaction": "Te_As(+1) + v_As(-1) + e⁻ → Te_As–v_As(-1)", "doubt": "Undecided, since in HSE06 it would move by +0.4 eV with the rearranged states that aren't counted.", "binding_eV": {"HSE06": 0.98}}], "between_neutral_defects_in_HSE06": {"binding_eV": {"HSE06": 1.54}, "with_their_carriers_in_the_crystal": ["Te_As(+1)"]}}, "stable_charges_in_HSE06": [2, 0, -1], "charge_transition_levels": [{"transition": "(+2/0)", "above_valence_band_eV": {"HSE06": 0.92, "r2SCAN": 0.73, "r2SCAN_in_the_large_cell": 0.72}, "below_conduction_band_in_HSE06_eV": 1.17}, {"transition": "(0/-1)", "above_valence_band_eV": {"HSE06": 1.78, "r2SCAN": 1.48, "r2SCAN_in_the_large_cell": 1.48}, "below_conduction_band_in_HSE06_eV": 0.31}], "levels_of_metastable_charges_between": [{"transition": "(+2/+1)", "above_valence_band_eV": {"HSE06": 1.0, "r2SCAN": 0.73}, "below_conduction_band_in_HSE06_eV": 1.09}, {"transition": "(+1/0)", "above_valence_band_eV": {"HSE06": 0.84, "r2SCAN": 0.73}, "below_conduction_band_in_HSE06_eV": 1.25}], "parts_alone": {"Te_As": {"stable_charges_in_HSE06": [1], "charge_transition_levels": []}, "v_As": {"stable_charges_in_HSE06": [3, 1, -1], "charge_transition_levels": [{"transition": "(+3/+1)", "above_valence_band_eV": {"HSE06": 0.33, "r2SCAN": 0.07, "r2SCAN_in_the_large_cell": 0.08}, "below_conduction_band_in_HSE06_eV": 1.76}, {"transition": "(+1/-1)", "above_valence_band_eV": {"HSE06": 1.29, "r2SCAN": 1.13, "r2SCAN_in_the_large_cell": 1.11}, "below_conduction_band_in_HSE06_eV": 0.8}], "levels_of_metastable_charges_between": [{"transition": "(+3/+2)", "above_valence_band_eV": {"HSE06": 0.46, "r2SCAN": 0.13, "r2SCAN_in_the_large_cell": 0.14}, "below_conduction_band_in_HSE06_eV": 1.63}, {"transition": "(+2/+1)", "above_valence_band_eV": {"HSE06": 0.2, "r2SCAN": 0.01, "r2SCAN_in_the_large_cell": 0.01}, "below_conduction_band_in_HSE06_eV": 1.89}, {"transition": "(+1/0)", "above_valence_band_eV": {"HSE06": 1.38, "r2SCAN": 1.14, "r2SCAN_in_the_large_cell": 1.13}, "below_conduction_band_in_HSE06_eV": 0.72}, {"transition": "(0/-1)", "above_valence_band_eV": {"HSE06": 1.21, "r2SCAN": 1.11, "r2SCAN_in_the_large_cell": 1.09}, "below_conduction_band_in_HSE06_eV": 0.88}]}}, "states": [{"method": "HSE06, with r²SCAN's change to the finer mesh in its energy", "charge": 4, "stable_for_fermi_levels_eV": null, "net_spin_μB": 0, "structure": "One Te lies on a 4-fold site of As, with 4 Al at 2.60 to 2.74 Å. A 4-fold site of As is empty, 4.03 Å from the Te.", "energy_eV": {"HSE06": 2733.017}, "of_which_Kumagai_Oba_correction_eV": 1.62}, {"method": "HSE06, with r²SCAN's change to the finer mesh in its energy", "charge": 3, "stable_for_fermi_levels_eV": null, "net_spin_μB": 1, "structure": "One Te lies on a 4-fold site of As, with 4 Al at 2.68 to 2.72 Å. A 4-fold site of As is empty, 3.95 Å from the Te. Its largest moments, in μB, are 0.46 on Al and 0.11 on Al.", "energy_eV": {"HSE06": 2733.033}, "of_which_Kumagai_Oba_correction_eV": 0.874}, {"method": "HSE06, with r²SCAN's change to the finer mesh in its energy", "charge": 2, "stable_for_fermi_levels_eV": [0.0, 0.92], "net_spin_μB": 0, "structure": "One Te lies on a 4-fold site of As, with 4 Al at 2.67 to 2.87 Å. A 4-fold site of As is empty, 3.77 Å from the Te.", "energy_eV": {"HSE06": 2732.753}, "of_which_Kumagai_Oba_correction_eV": 0.368, "nearest_atoms": ["Te 1.33 0.03 -1.33", "Al -0.43 1.44 0.43", "Al -2.53 1.39 2.53", "Al -0.01 -1.53 -3.03", "Al 3.04 -1.53 0.01", "Al 2.98 1.49 -2.98", "Al -3.00 -1.66 -0.32", "Al 0.34 -1.69 3.02"]}, {"method": "HSE06, with r²SCAN's change to the finer mesh in its energy", "charge": 1, "stable_for_fermi_levels_eV": null, "net_spin_μB": 1, "structure": "One Te lies on a 4-fold site of As, with 4 Al at 2.67 to 2.98 Å. A 4-fold site of As is empty, 3.76 Å from the Te. Of the host's other atoms, these have drawn together: Al–Al from 4.01 to 2.85 Å. Its largest moments, in μB, are 0.20 on Al, 0.20 on Al, 0.12 on Al and 0.10 on Al.", "energy_eV": {"HSE06": 2733.756}, "of_which_Kumagai_Oba_correction_eV": 0.075}, {"method": "HSE06, with r²SCAN's change to the finer mesh in its energy", "charge": 0, "stable_for_fermi_levels_eV": [0.92, 1.78], "net_spin_μB": 0, "structure": "One Te lies on a 4-fold site of As, with 4 Al at 2.67 to 3.11 Å. A 4-fold site of As is empty, 3.74 Å from the Te. Of the host's other atoms, these have drawn together: Al–Al from 4.01 to 2.72 Å.", "energy_eV": {"HSE06": 2734.597}, "of_which_Kumagai_Oba_correction_eV": 0, "nearest_atoms": ["Te 0.04 1.32 -1.32", "Al 1.64 -0.57 0.57", "Al -1.53 -2.34 0.28", "Al -1.53 -0.28 2.34", "Al 1.55 -2.49 2.49", "Al -1.57 0.01 -2.99", "Al -1.57 2.99 -0.01", "Al 1.45 2.97 -2.97"], "next_state_found": {"method": "HSE06", "higher_by_eV": {"HSE06": 0.42}, "net_spin_μB": 2, "structure": "One Al lies between the sites, with 2 As at 2.68 to 2.70 Å, 3 Al at 2.84 to 3.04 Å and 1 Te at 3.03 Å. One Te lies on a 4-fold site of As, with 4 Al at 2.65 to 3.03 Å. A 4-fold site of Al is empty, 1.16 Å from the Al and 2.29 Å from the Te. A 4-fold site of As is empty, 1.34 Å from the Al and 3.82 Å from the Te. The two empty sites are 2.46 Å apart. Those two atoms are 3.03 Å apart. Its largest moments, in μB, are 0.36 on Al, 0.32 on Al, 0.30 on Al and 0.27 on Al."}}, {"method": "HSE06, with r²SCAN's change to the finer mesh in its energy", "charge": -1, "stable_for_fermi_levels_eV": [1.78, 2.09], "net_spin_μB": 1, "structure": "One Te lies on a 4-fold site of As, with 4 Al at 2.64 to 3.31 Å. One Al lies between the sites, with 3 Al at 2.58 to 2.82 Å, 2 As at 2.80 Å and 1 Te at 3.31 Å. A 4-fold site of As is empty, 3.87 Å from the Te and 1.11 Å from the Al. A 4-fold site of Al is empty, 2.31 Å from the Te and 1.44 Å from the Al. The two empty sites are 2.46 Å apart. Those two atoms are 3.31 Å apart. Its largest moments, in μB, are 0.20 on Al, 0.20 on Al and 0.18 on Al.", "energy_eV": {"HSE06": 2736.374}, "of_which_Kumagai_Oba_correction_eV": 0.147, "nearest_atoms": ["Te -0.54 1.58 -1.58", "Al 0.30 -0.68 0.68", "Al -1.82 -2.30 -0.24", "Al -1.82 0.24 2.30", "As 2.04 1.46 1.16", "As 2.04 -1.16 -1.46", "Al 0.99 -2.44 2.44", "Al -2.11 0.21 -3.20", "Al -2.11 3.20 -0.21", "Al 0.86 3.17 -3.17"], "next_state_found": {"method": "HSE06", "higher_by_eV": {"HSE06": 0.41}, "net_spin_μB": 1, "structure": "One Al lies between the sites, with 3 Al at 2.64 to 2.90 Å and 3 As at 2.71 to 2.75 Å. One Te lies on a 4-fold site of As, with 4 Al at 2.67 to 2.90 Å. A 4-fold site of As is empty, 1.44 Å from the Al and 3.80 Å from the Te. A 4-fold site of Al is empty, 1.02 Å from the Al and 5.95 Å from the Te. The two empty sites are 2.46 Å apart. Those two atoms are 5.00 Å apart. Its largest moments, in μB, are 0.21 on Al, 0.20 on Al and 0.16 on Al."}}, {"method": "HSE06, with r²SCAN's change to the finer mesh in its energy", "charge": -2, "stable_for_fermi_levels_eV": null, "net_spin_μB": 0, "structure": "One Al lies between the sites, with 3 Al at 2.59 to 2.61 Å and 3 As at 2.81 to 3.00 Å. One Te lies on a 4-fold site of As, with 4 Al at 2.67 to 2.88 Å. A 4-fold site of As is empty, 1.09 Å from the Al and 3.82 Å from the Te. A 4-fold site of Al is empty, 1.39 Å from the Al and 5.98 Å from the Te. The two empty sites are 2.46 Å apart. Those two atoms are 4.80 Å apart.", "energy_eV": {"HSE06": 2738.629}, "of_which_Kumagai_Oba_correction_eV": 0.515}], "search": {"charges_tried": [-4, -3, -2, -1, 0, 1, 2, 3, 4, 5, 6], "r2SCAN_relaxations_in_the_small_cell": 466, "r2SCAN_relaxations_in_the_main_cell": 96, "HSE06_relaxations": 24}, "host_crystal": {"lattice": "relaxed in r²SCAN", "primitive_cell_Å": ["2.8390 -2.8390 0.0000", "-2.8390 0.0000 -2.8389", "2.8390 2.8390 0.0000"], "atoms_Å": ["Al 0.0000 0.0000 0.0000", "As 1.4195 -1.4195 -1.4195"], "static_permittivity_in_r2SCAN_xx_yy_zz": [10.2, 10.2, 10.2], "supercells": {"small": {"atoms": 64, "nearest_image_Å": 11.4}, "main": {"atoms": 216, "nearest_image_Å": 17.0, "matrix": [[-3, -6, -3], [-3, 0, 3], [-3, 0, -3]], "k_point": [0.23, -0.23, -0.25]}, "large": {"atoms": 512, "nearest_image_Å": 22.7}}}, "notes_on_the_results": {"notes_with_values_in_HSE06_unless_they_name_another_method": ["Te_As–v_As(-1) has more of the host's atoms off their sites than at +4, so its further carriers may be held by the rearranged host as much as by the defect.", "In HSE06, for Fermi levels from 1.73 to 2.09 eV, the atoms of Te_As–v_As are lowest at the charge -2, by up to 0.40 eV, with an atom on or near another's site. That is taken as another defect and isn't counted, so the charges that are given as stable there are only metastable. There: One Te lies on a 4-fold site of As, with 3 Al at 2.64 to 2.66 Å. One Al lies 0.50 Å from a 4-fold site of As, with 3 Al at 2.52 to 2.55 Å. A 4-fold site of Al is empty, 2.24 Å from the Te and 1.96 Å from the Al. Those two atoms are 3.44 Å apart."]}, "run_times": ["search of many r²SCAN relaxations, four at a time, in the small cell, 16 runs (63 to 64 atoms): 695 to 2,799 s each on 16 vCPUs (AMD EPYC, Intel Xeon).", "r²SCAN relaxation, in the main cell, 97 runs: 5 to 23 s each on one H100.", "HSE06 band edges, in the primitive cell (2 atoms): 7 s on 32 vCPUs (AMD EPYC).", "r²SCAN band edges, in the primitive cell, 2 runs (2 atoms): 5 to 24 s each on 32 vCPUs (AMD EPYC).", "HSE06 relaxation, in the main cell, 25 runs: 11 to 64 s each on one H100.", "r²SCAN relaxation, in the main cell: 164 s on 16 vCPUs (AMD EPYC).", "r²SCAN single point, in the main cell on 2×2×2 k-points, 19 runs: 8 to 15 s each on one H100.", "r²SCAN single point, in the main cell, 8 runs: 4 to 6 s each on one H100.", "r²SCAN relaxation, in the large cell, 6 runs: 11 to 32 s each on one H100."]}